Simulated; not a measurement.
{"formula": "SrIrAl5", "space_group": "P4/mmm", "property": "electric field gradients and quadrupole couplings", "method": {"name": "r²SCAN", "program": "dft", "known_error": "These runs use's own PAW data, which differ from the ground state's."}, "notes": ["The gradients are for atoms at rest. Vzz is the tensor's principal value of largest size. A coupling is the size of eQVzz/h, for the isotope's tabulated quadrupole moment Q (Stone, IAEA, INDC(NDS)-0833, 2021). A site's number counts its element's sites in the structure's order.", "Spin–orbit coupling is left out, which can move the gradients at and beside Ir. In our tests it moved some heavy elements' by next to nothing, and Bi's in Bi₂Se₃ by over half."], "caution": "Some of these results are doubtful; see the notes after them.", "values": {"sites": {"Sr": {"Vzz_1e21_V_per_m2": 0.91, "asymmetry": 0.0, "isotope": "87Sr", "quadrupole_coupling_size_MHz": 6.7, "highest_NQR_line_MHz": 1.12}, "Ir": {"Vzz_1e21_V_per_m2": 2.23, "asymmetry": 0.0, "Vzz_axis": "along c", "isotope": "191Ir", "quadrupole_coupling_size_MHz": 44.0, "highest_NQR_line_MHz": 22.0}, "Al1": {"Vzz_1e21_V_per_m2": 0.64, "asymmetry": 0.0, "isotope": "27Al", "quadrupole_coupling_size_MHz": 2.26, "highest_NQR_line_MHz": 0.677}, "Al2": {"Vzz_1e21_V_per_m2": 4.66, "asymmetry": 0.59, "isotope": "27Al", "quadrupole_coupling_size_MHz": 16.5, "highest_NQR_line_MHz": 4.68}}}, "structure": {"cell": {"a": 4.376, "c": 7.061}, "sites": [["Sr", "1a", 0, 0, 0], ["Ir", "1b", 0, 0, 0.5], ["Al", "1c", 0.5, 0.5, 0], ["Al", "4i", 0, 0.5, 0.3127]], "relaxed_in": "r²SCAN", "starting_structure": "a calculated one from the Alexandria database"}, "ground_state": {"method": "r²SCAN", "program": "dft", "energy_above_hull_meV_per_atom": 141, "magnetic_order": "none"}, "notes_on_the_results": {"notes": ["By Löwdin's projections in the DFT code, Ir's d orbitals hold 8.18 electrons, and dxy + dx²−y² − (dxz + dyz)/2 − dz² is −0.06, with z along the axis of Vzz. These counts move charge from anions to cations, so they compare only between sites with like neighbours, and to about 0.03 electron. A positive imbalance makes Vzz more positive, but uneven p orbitals, which aren't counted, often outweigh it.", "The gradient at Ir is less sure than the known error says.", "At Sr, Al1 and Al2, a coarser mesh of k-points may change the gradient by up to a quarter, or by 0.04 × 10²¹ V/m² where it is small."]}, "run_times": {"this_property": ["r²SCAN single point with electric field gradients (7 atoms, 2,704 k-points): 40 s on 4 vCPUs (Intel Xeon).", "r²SCAN single point with electric field gradients on a coarser k-mesh as a check (7 atoms, 1,440 k-points): 76 s on 4 vCPUs (Intel Xeon).", "r²SCAN single point (7 atoms, 640 k-points): 16 s on 4 vCPUs (Intel Xeon).", "Together these used 8.8 vCPU-minutes."]}}